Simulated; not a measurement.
{"formula": "Nd3GaO6", "space_group": "Cmc2_1", "property": "effective masses", "method": {"name": "r²SCAN without spin–orbit coupling or phonons, as the bare bands' conductivity masses, averaged over each edge's carriers at 300 K", "program": "Our DFT code and BoltzTraP2 26.3.1", "known_error": "We have no test with 4f electrons in the core, and in our tests against HSE06 with spin–orbit coupling, r²SCAN's mean masses were 8% off for the electrons of 12 semiconductors and 13% off for the holes of nine, which were mostly too light."}, "notes": ["A carrier's mass is the harmonic mean over directions.", "The distance to the next band is the least at one k-point, among the states within 0.1 eV of the edge.", "Real 4f levels, which are left out, can lie within the gap, and then take the place of a band edge.", "Coordinates of k are in the reciprocal axes of the conventional cell.", "The remaining notes are on the crystal's structure and ground state.", "Nd is calculated as trivalent, with its 4f electrons held in the core, so their moment and levels are left out. Its PAW file is pslibrary's, regenerated with an added f projector that was set by agreement with VASP.", "The gap in r²SCAN is usually too narrow, but the 4f levels that are left out, above all Pr's and Tb's, can really lie inside a wide gap, and make the real one narrower still."], "structure": {"cell": {"a": 9.224, "b": 11.56, "c": 5.605}, "sites": [["Nd", "4a", 0, 0.1041, 0], ["Nd", "8b", 0.1927, 0.3938, 0.0438], ["Ga", "4a", 0, 0.3081, 0.5778], ["O", "4a", 0, 0.285, 0.2524], ["O", "4a", 0, 0.4577, 0.7074], ["O", "8b", 0.1537, 0.2398, 0.7441], ["O", "8b", 0.1594, 0.0131, 0.2738]], "relaxed_in": "r²SCAN", "starting_structure": "a measured one from the Crystallography Open Database"}, "values": {"electron_mass_mₑ": 0.51, "electron_masses_by_direction_mₑ": {"along a": 0.48, "along b": 0.52, "along c": 0.53}, "electron_density_of_states_mass_mₑ": 0.49, "effective_density_of_conduction_states_at_300_K_per_cm3": 8.7e+18, "conduction_bottom_at": "Γ", "distance_to_the_next_conduction_band_eV": 0.74, "hole_mass_mₑ": 2.4, "hole_masses_by_direction_mₑ": {"along c": 0.96, "along b": 7.7, "along a": 11}, "hole_density_of_states_mass_mₑ": 3.7, "effective_density_of_valence_states_at_300_K_per_cm3": 1.8e+20, "valence_top_at": "zone-boundary point k = (0, 1, 0)", "distance_to_the_next_valence_band_eV": 0.11}, "ground_state": {"method": "r²SCAN", "program": "our DFT code", "energy_above_hull_meV_per_atom": 0, "magnetic_order_without_4f_moments": "none"}, "run_times": {"this_property": ["Our DFT code, r²SCAN single point with band energies, 5 runs (20 atoms, 36 k-points): from 12 s (bands at 42 k-points) to 40 s (bands at 320 k-points) on 16 vCPUs (AMD EPYC), summing to 2.0 min.", "BoltzTraP2, band interpolation and Boltzmann transport (20 atoms, 8 bands, 341 irreducible k-points): 6 s on 4 vCPUs (AMD EPYC).", "Together these used 33 vCPU-minutes."]}}